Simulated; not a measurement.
{"formula": "SrIn2O4", "space_group": "Pnma", "property": "an insulator's gap by self-consistent GW, with excitons in the screening", "method": {"name": "QSGW with the vertex, starting from the crystal as relaxed in r²SCAN", "program": "VASP 6.6.1; our DFT code", "as_run": ["QSGW with the vertex, by VASP on top of our DFT code's G₀W₀, on the structure that r²SCAN relaxed in our DFT code, without spin–orbit coupling or phonons. Starting from HSE06, the levels and orbitals are iterated in both G and the screening, first plainly and then with the attraction between electrons and holes in the screening."], "by_quantity": ["band gap, least direct gap: QSGW with the vertex"], "in_general": "Quasiparticle self-consistent GW, with a vertex that adds the attraction between electrons and holes to its screening, and so removes most of plain QSGW's excess. A like method missed measured gaps by 0.3 eV on average over 101 crystals (Großmann and colleagues, 2025). Spin–orbit coupling and phonons, which both narrow gaps, are left out. Our DFT code calculates the first step and VASP the further cycles. Our own scripts extrapolate the first step in plane waves and k-points, add the cycles' change, corrected for their coarse mesh, and interpolate onto denser bands.", "caveats": ["The vertex's step is from 4 k-points, with 116 filled bands and 21 empty ones. The numerical error is about ±0.27 eV, its largest part from the vertex's bands and cycles."]}, "notes": ["QSGW with the vertex, by VASP on top of our DFT code's G₀W₀, on the structure that r²SCAN relaxed in our DFT code, without spin–orbit coupling or phonons. Starting from HSE06, the levels and orbitals are iterated in both G and the screening, first plainly and then with the attraction between electrons and holes in the screening.", "The attraction between electrons and holes makes the electrons screen more strongly, and that is what narrows the gap."], "structure": {"cell": {"a": 9.85, "b": 3.276, "c": 11.531}, "sites": [["Sr", "4c", 0.2442, 0.25, 0.1526], ["In", "4c", 0.0695, 0.25, 0.3887], ["In", "4c", 0.0812, 0.25, 0.8939], ["O", "4c", 0.0805, 0.25, 0.5745], ["O", "4c", 0.2933, 0.25, 0.8334], ["O", "4c", 0.3792, 0.25, 0.5211], ["O", "4c", 0.4773, 0.25, 0.2828]], "relaxed_in": "r²SCAN", "starting_structure": "a measured one from the Crystallography Open Database"}, "values": {"band_gap_by_QSGW_with_the_vertex_in_eV": 4.85, "least_direct_gap_by_QSGW_with_the_vertex_in_eV": 4.9}, "notes_on_the_results": {"notes": ["Band gap by QSGW with the vertex: 4.85 eV, indirect, from a point near k = (0, 0.19, 0.41) to Γ. The least direct gap is 4.90 eV, at Γ. Other k-points, in another valley or along a flat band, lie so near an edge in energy that whether the gap is direct is too close to tell. Taken at face value, the valence band is 0.03 eV lower at a point near k = (0.44, 0.44, 0) than at a point near k = (0, 0.19, 0.41). Here k is in the reciprocal axes of the conventional cell.", "Between the two edge states HSE06 gives a gap of 3.46 eV, one step of GW from it gives 4.27, QSGW gives 5.06 and QSGW with the vertex gives 4.85.", "Spin–orbit coupling changes r²SCAN's gap by under 0.02 eV, which isn't included."], "on_the_method": {"uncertainty_of_the_calculation": {"band gap": "0.27 eV"}}}, "run_times": {"this_calculation": ["Our DFT code, G₀W₀@HSE06 quasiparticle energies with their ground state (28 atoms, 6 k-points, 965 bands, 100 eV screening cutoff): 2.0 min on 4 vCPUs (AMD EPYC).", "Our DFT code, G₀W₀@HSE06 quasiparticle energies with their ground state (28 atoms, 12 k-points, 965 bands, 100 eV screening cutoff): 83 s on 16 vCPUs (AMD EPYC).", "Our DFT code, G₀W₀@r²SCAN quasiparticle energies with their ground state, 2 runs (28 atoms, 3 k-points): 28 s (965 bands, 100 eV screening cutoff) and 54 s (1,061 bands, 105 eV screening cutoff) on 4 vCPUs (AMD EPYC).", "Our DFT code, G₀W₀@r²SCAN quasiparticle energies with their ground state (28 atoms, 3 k-points, 1,943 bands, 165 eV screening cutoff): 35 s on 16 vCPUs (AMD EPYC).", "Our DFT code, G₀W₀@r²SCAN quasiparticle energies with their ground state (28 atoms, 3 k-points, 3,694 bands, 260 eV screening cutoff): 1.8 min on 60 vCPUs (Intel Xeon).", "Our DFT code, r²SCAN single point with band energies, 3 runs (28 atoms, 24 k-points): from 8 s (bands at 1 k-point) to 18 s (bands at 5 k-points) on 4 vCPUs (AMD EPYC), summing to 41 s.", "Our DFT code, r²SCAN+SOC single point with band energies (28 atoms, 24 k-points, with a search for the band edges over many further k-points): 46 s on 16 vCPUs (AMD EPYC)."]}}